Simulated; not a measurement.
{"title": "Selective deposition: binding and first reactions of HfCpCl₃ [trichloro(cyclopentadienyl)hafnium] on wurtzite CoO(0001) with 5.7 bridging OH per nm² (a model of cobalt's native oxide)", "notation": "A star marks what is bound to the surface. Cp is cyclopentadienyl.", "series": [{"series": "Selective deposition: HfCpCl₃ [trichloro(cyclopentadienyl)hafnium] on each surface", "what_changes": "the surface"}, {"series": "Selective deposition: each precursor on wurtzite CoO(0001) with 5.7 bridging OH per nm² (a model of cobalt's native oxide)", "what_changes": "the precursor"}], "method": {"slab": "The slab was cut from the bulk crystal, with 3 bilayers, an OH across each pair of top Co, and H on half of its back's O, so that every Co is Co(II) with four bonds. The whole slab was relaxed, and its lowest bilayer then held. An anneal with a learned potential moved half of the OH to other pairs, which r²SCAN+rVV10 found lower. Its moments are opposed, in the lowest collinear order that a search found, and its lattice is kept hexagonal. For this record DFT relaxed all but the 40 held atoms of the slab's 120 (Co₄₈H₁₆O₅₆), in a periodic cell of 12.74 by 12.74 Å at 120° (1.40 nm²) that is 30 Å high.", "dft": "Plane-wave PAW DFT in our DFT code, with a cutoff of 540 eV (around which the plane waves fade out), the Γ point alone, Gaussian smearing of 0.01 eV and a dipole correction. Each gas is one molecule in a box, at the same cutoff. Structures were converged on r²SCAN+rVV10's own forces, to 0.03 eV/Å unless a doubt says otherwise, by our optimiser, in which a learned potential only chooses the next point. Each energy is then a single point with a search for lower electronic states, magnetic ones included. That search keeps the slab's magnetic order. The values in HSE06-D3(BJ), optB88-vdW and rev-vdW-DF2 are such single points on r²SCAN+rVV10's structures, and not those methods' own minima or saddles. ωB97M-V was run only where r²SCAN+rVV10 gives the slab a gap of over 1.2 eV in all the states concerned.", "search_for_poses": "Poses of the whole molecule were proposed by the learned potential PET-MAD-S 1.6.0, the learned potential PET-OMat-S 1.0.0 and another learned potential, from 320 starts and by brief heating. DFT relaxed 7 of the lowest. The bound state is the lowest that stayed whole, of those and of the reactions' own starts, and a lower one may exist.", "search_for_reactions": "The sorts of reaction were chosen by rule, from the molecule's groups and the face's sites. Each was searched with the potential PET-MAD (PET-MAD-S 1.6, learned from r²SCAN without spin), with D3(BJ) added, from many docked starts at a few sites of each kind and from the lowest poses, by climbing from half-made bonds and by driving them. A second search with a learned potential proposed further paths. DFT followed the likeliest paths of the likeliest sorts, going by their tops and by how firmly their products are held. A product is its own path's, and a lower one may lie at another site. A saddle has a negative curvature in DFT, and was followed down on both sides. No barrier was searched for between the gas, the bound state and a path's own start. A lower path, or another reaction altogether, may exist.", "warnings": "The optimiser's points go through the program's interface for dynamics, which can warn of a trajectory's energy whenever the search jumps to an unrelated structure. A real change of electronic state at a given structure shows against its single point, and is then listed as a doubt.", "states": "All of these are r²SCAN+rVV10's, unless a key names another method. An atom's number is its place in the cell, and a bonded neighbour is any atom within about 1.3 times the sum of the covalent radii, which at a saddle can be a mere contact. Energies count from the surface before the step, with any arriving gas far away. An imaginary wavenumber is from DFT's curvature along a direction that the optimiser's model gave, so its size is a lower limit. Atoms' moments are Hirshfeld's. A slab's gap and edges are those of the whole thin slab at its k-points, surface states and underside included, so they aren't the material's own. Where a molecule has no bound empty level, its LUMO is a state of its box. The dipole is the whole cell's, and is positive where its positive end is on top. Lists of vibrations hold the other atoms still, and so can give a smaller imaginary one. Positions are those of the molecule and the atoms that hold it, with the vacuum along +z."}, "known_errors": ["This method's transition states missed our check against measurements: r²SCAN+rVV10 put 18 of 19, mostly of small molecules on silicon and metals, lower against the gas than experiments do, and was off by 0.38 eV on average (76% of their mean size, or 3.7 decades in a rate at 250 °C), and rev-vdW-DF2 by 0.30 eV (59%). A second check judged r²SCAN+rVV10's mean errors by pass marks that we fixed beforehand. Its measurements are mostly of small molecules, and its desorptions mostly of weakly bound ones, near 200 K. The 55 free-energy barriers to desorption from metals were 22% off, mostly too high, which passes, but is no better than guessing one value for all (rev-vdW-DF2 was 30% off, mostly too low, and misses). Without Au and Ag r²SCAN+rVV10's error is 32%, which would miss. The 31 on bare oxides and graphite were 18% off, which passes (rev-vdW-DF2 was 29% off, and misses). The 20 prefactors of desorption were 1.5 decades off, mostly too high, which only just passes, but is no better than guessing one value for all. The 16 free-energy barriers to a first reaction on metals were 26% off, mostly too low, which misses (rev-vdW-DF2 was 26% off, mostly too low, and misses). The 14 free-energy barriers to a layer's decomposition on metals were 51% off, mostly too high, which misses, and is no better than guessing one value for all (rev-vdW-DF2 was 50% off, and misses). The worst was four times too high, in a perfect layer that left its fragments no free site, and 3 more layers gave no value. The 10 chances that a precursor reacts at a collision were 4.2 decades off, too high in 8, which misses, and is no better than guessing one value for all (rev-vdW-DF2 was 4.0 decades off, too high in 8, and misses). About half of those references are our estimates from the dose that saturates a face, whereas the calculation is for its best site. The 12 chances that H₂ or CH₄ reacts at a collision with a metal were 1.6 decades off, too high in 12, which passes (rev-vdW-DF2 was 1.0 decades off, too high in 10, and passes). The 43 full layers' densities were 27% off, which misses. On metals the outcome was right for 42 of 43 molecules that react on heating, and 18 of 27 that leave whole, which misses. Another 5 of its slowest cases hadn't ended. No rate was checked for a precursor of Mo, Ru or Hf, on a native oxide, or for any precursor on a layer.", "In r²SCAN+rVV10, 39 bound states moved by 0.02 eV on average (1% of the binding), and by 0.2 eV at most. The tops of 34 fastest reactions moved by 0.11 eV (11% of the barrier): four were lower by 0.1 to 0.5 eV, and three were higher, the worst by 0.8 and 1.2 eV. Once a slower reaction's top fell by 0.5 eV, which made it the fastest. Both searches share their potentials and their rules for sites, so they can miss the same path.", "Four cases with cobalt's spin, three of them on its oxide, were repeated in VASP as r²SCAN+rVV10 single points. Of their 14 energies, 12 agree within 0.03 eV (by 1% of their mean size, on average). The other two are 0.4 and 1.1 eV higher in VASP (32% and 24%), which kept another spin in the first, and probably another electronic state in the second. Two repeats on the metal didn't finish.", "Outside the rates, energies are electronic ones, extrapolated to no smearing, with no zero-point, thermal or entropy terms and no spin–orbit coupling. They hold for this slab and coverage, and the slab's size wasn't varied for this case.", "The face is one ideal slab, without steps, defects or impurities other than any that its description names, and it carries one such molecule in each cell.", "These are calculated steps on ideal slabs, and no forecast of whether or where a film grows, even where the methods agree. A rule that we built on such steps called 22 of 50 published cases of selective deposition rightly (44%), where always saying “no selectivity” gets 25.", "On the cobalt oxide, rev-vdW-DF2 and optB88-vdW nearly close the slab's gap (to 0.1 and 0.2 eV, against 0.9 in r²SCAN+rVV10 and 2.6 in HSE06-D3(BJ)), so their values there deserve less trust. For two layers' loss by heat they put the products 0.4 to 1.1 eV (18 to 36%) below r²SCAN+rVV10's, where HSE06-D3(BJ) put them 0.3 eV above."], "doubts": ["A real native oxide is disordered, has the metal beneath it, and is closer to Co(OH)₂ and rock-salt CoO, whose Co has six bonds. Wurtzite stands in for those because a rock-salt slab had several orbital states within about 0.1 eV, between which repeated runs differed. No Hubbard U is applied to Co.", "Some of these results are doubtful; see the notes after them."], "binding": {"value": {"quantity": "adsorption energy, which is negative where it binds. With its sign turned it's the barrier to desorption, if none lies in the way of adsorption", "eV": {"r²SCAN+rVV10": -2.68, "HSE06-D3(BJ)": -2.79, "optB88-vdW": -2.47, "rev-vdW-DF2": -2.2}, "agreement": "The slab's 4 methods with dispersion agree on the sign, and span 0.59 eV, or 22% of r²SCAN+rVV10's value."}, "relaxed_poses_above_the_lowest_in_r²SCAN+rVV10_eV": "0.00 (it reacted), 0.62, 0.67, 0.75, 0.79 (it reacted), 1.27, 1.51. These are the relaxations' own energies, before any search for a lower magnetic state.", "held_by": "2 bonds between its Hf and the face's O, 2 bonds between its Cl and the face's Co and 1 hydrogen bond between its Cl and the face's H", "shortest_distances_Å": {"its Hf to the face's O": 2.08, "its Cl to the face's Co": 2.41, "its Cl to the face's H": 2.21}, "its_most_stretched_bond": "Hf–Cl, by 14%", "states": {"the surface alone": {"bonded_neighbours_Å": {"O105": "H106 0.96, Co86 1.98, Co81 1.99", "O107": "H108 0.96, Co87 1.98, Co82 1.99"}, "bader_charges_e": {"O105": -1.24, "O107": -1.24}, "moments_muB": {"cell": 0.0, "Co88": 2.56, "Co85": -2.56, "Co86": 2.56, "Co87": -2.56}, "gap_eV": {"r²SCAN+rVV10": 0.94, "HSE06-D3(BJ)": 2.61}, "band_edges_from_the_vacuum_eV": {"r²SCAN+rVV10": {"highest_filled": -4.19, "lowest_empty": -3.25}, "HSE06-D3(BJ)": {"highest_filled": -5.26, "lowest_empty": -2.65}}, "dipole_e_Å": -0.71}, "the free molecule": {"bonded_neighbours_Å": {"Hf121": "Cl134 2.33, Cl132 2.33, Cl133 2.33, C122 2.47, C125 2.48, C124 2.48, C123 2.48, C126 2.48"}, "bader_charges_e": {"Hf121": 2.33}, "homo_lumo_gap_eV": {"r²SCAN+rVV10": 4.69, "HSE06-D3(BJ)": 5.51}}, "the bound molecule": {"bonded_neighbours_Å": {"O105": "H106 0.98, Co81 2.00, Hf121 2.08", "O107": "H108 0.97, Co82 1.98, Hf121 2.15", "Hf121": "O105 2.08, O107 2.15, C123 2.50, C122 2.51, C126 2.53, C124 2.54, C125 2.54, Cl134 2.53, Cl133 2.56, Cl132 2.65"}, "bader_charges_e": {"O105": -1.3, "O107": -1.28, "Hf121": 2.47, "sum over the atoms from the gas": -0.14}, "moments_muB": {"cell": 0.0, "Co94": -2.63, "Co95": 2.62, "Co93": 2.62, "Co96": -2.61}, "gap_eV": {"r²SCAN+rVV10": 0.89, "HSE06-D3(BJ)": 2.57}, "dipole_e_Å": -0.68}}, "vibrations": {"method": "r²SCAN+rVV10, harmonic, with imaginary wavenumbers written as negative", "moving_atoms": "C5H7Cl3HfO2", "zero_point_energy_less_the_reactants_eV": 0.04, "wavenumbers_per_cm": [3619, 3419, 3257, 3242, 3234, 3219, 3206, 1472, 1471, 1399, 1398, 1288, 1156, 1091, 1089, 1069, 1038, 1038, 934, 928, 923, 863, 861, 838, 834, 827, 771, 625, 623, 613, 541, 498, 383, 348, 290, 287, 278, 272, 234, 229, 220, 193, 174, 165, 154, 124, 101, 95, 74, 63, 44, 42, 38, 33]}, "positions_Å": "Co81 -0.10 1.89 12.71; Co82 -1.59 4.54 12.73; Co86 1.53 4.56 13.06; Co93 -3.31 1.82 13.26; O105 0.68 2.43 14.47; H106 1.30 1.70 14.69; O107 -0.50 4.90 14.35; H108 -0.77 5.71 14.81; Hf121 0.06 3.67 16.02; C122 1.76 2.32 17.27; C123 1.47 3.44 18.08; C124 0.14 3.31 18.53; C125 -0.40 2.12 17.99; C126 0.61 1.51 17.21; H127 2.69 2.15 16.74; H128 2.13 4.27 18.28; H129 -0.39 4.02 19.15; H130 -1.40 1.76 18.12; H131 0.50 0.60 16.64; Cl132 2.29 4.92 15.32; Cl133 -2.24 2.68 15.50; Cl134 -0.85 5.81 17.02"}, "reactions": [{"sort": "scission of its Hf–Cl bond", "equation": "HfCpCl₃ → Hf(C₅H₅)Cl₂* + Cl*", "reacting_bonds": {"where_the_path's_search_began": "with the molecule's Hf brought to an OH bonded to two Co, and its Cl to a Co atom bonded to four O", "bonds_to_form": ["Hf121–O105", "Cl133–Co82"], "bonds_to_break": ["Hf121–Cl133"]}, "outcome": "One saddle was found on the path. DFT relaxed another start to a lower form of the product than the path's end, and that gives the reaction energy. No way to it was joined.", "doubts": ["Some of these results are doubtful; see the notes after them."], "values": [{"quantity": "barrier, from the bound molecule to the highest saddle", "eV": {"r²SCAN+rVV10": 0.29, "HSE06-D3(BJ)": 0.24, "optB88-vdW": 0.3, "rev-vdW-DF2": 0.3}, "agreement": "The slab's 4 methods with dispersion span 0.06 eV, or 21% of r²SCAN+rVV10's value."}, {"quantity": "energy of the highest saddle, from the reactants apart", "eV": {"r²SCAN+rVV10": -2.39, "HSE06-D3(BJ)": -2.55, "optB88-vdW": -2.16, "rev-vdW-DF2": -1.89}, "agreement": "The slab's 4 methods with dispersion agree on the sign, and span 0.66 eV, or 28% of r²SCAN+rVV10's value."}, {"quantity": "reaction energy with all the products on the surface, from the reactants apart", "eV": {"r²SCAN+rVV10": -3.44, "HSE06-D3(BJ)": -3.55, "optB88-vdW": -3.22, "rev-vdW-DF2": -2.96}, "agreement": "The slab's 4 methods with dispersion agree on the sign, and span 0.59 eV, or 17% of r²SCAN+rVV10's value."}], "notes": ["In the potential, 1 of the 26 paths that were found reached the product with no saddle."], "states": [{"state": "the path's start", "is": "a minimum", "energy_eV": -2.56, "lengths_Å": {"Hf121–O105": 2.09, "Cl133–Co82": 2.47, "Hf121–Cl133": 2.68}, "bonded_neighbours_Å": {"Co82": "O78 1.96, O67 1.97, O66 1.98, Cl133 2.47", "O105": "H106 0.98, Co81 2.00, Hf121 2.09", "Hf121": "O105 2.09, O107 2.16, C124 2.50, C125 2.50, C126 2.53, C123 2.53, C122 2.55, Cl132 2.50, Cl134 2.52, Cl133 2.68", "Cl133": "Co82 2.47, Hf121 2.68"}, "bader_charges_e": {"Co82": 1.29, "O105": -1.3, "Hf121": 2.47, "Cl133": -0.71, "sum over the atoms from the gas": -0.15}, "moments_muB": {"cell": 0.0, "Co93": 2.63, "Co94": -2.62, "Co95": 2.62, "Co96": -2.61}, "gap_eV": {"r²SCAN+rVV10": 0.89, "HSE06-D3(BJ)": 2.55}, "dipole_e_Å": -0.69, "other_bonds_since_the_reactants": "Co86–O107, Co87–O109, Co93–O119, Co94–O113, Co95–O115, Co96–O117 and O107–Hf121 formed, and Co86–O105 and Co87–O107 parted"}, {"state": "the saddle", "is": "a saddle", "energy_eV": -2.39, "lengths_Å": {"Hf121–O105": 2.09, "Cl133–Co82": 2.33, "Hf121–Cl133": 3.54}, "angles_deg": {"Cl133–Hf121–O105": 64, "Hf121–Cl133–Co82": 105}, "imaginary_wavenumber_per_cm": 21, "bonded_neighbours_Å": {"Co82": "O78 1.93, O67 1.94, O66 1.94, Cl133 2.33", "O105": "H106 0.99, Co81 2.03, Hf121 2.09", "Hf121": "O107 2.06, O105 2.09, Cl132 2.43, Cl134 2.50, C124 2.47, C125 2.50, C123 2.54, C126 2.55, C122 2.58", "Cl133": "Co82 2.33, Co93 2.63"}, "bader_charges_e": {"Co82": 1.24, "O105": -1.3, "Hf121": 2.48, "Cl133": -0.71, "sum over the atoms from the gas": -0.14}, "moments_muB": {"cell": 0.0, "Co93": 2.63, "Co94": -2.62, "Co95": 2.62, "Co96": -2.61}, "gap_eV": {"r²SCAN+rVV10": 0.89, "HSE06-D3(BJ)": 2.53}, "dipole_e_Å": -0.74, "other_bonds_since_the_reactants": "Co86–O107, Co87–O109, Co93–O119, Co93–Cl133, Co94–O113, Co95–O115, Co96–O117 and O107–Hf121 formed, and Co82–O107, Co86–O105 and Co87–O107 parted"}, {"state": "the path's end", "is": "a minimum", "energy_eV": -2.78, "lengths_Å": {"Hf121–O105": 2.05, "Cl133–Co82": 2.36, "Hf121–Cl133": 4.13}, "bonded_neighbours_Å": {"Co82": "O78 1.92, O67 1.94, O66 1.94, Cl133 2.36", "O105": "H106 1.01, Hf121 2.05, Co81 2.14", "Hf121": "O107 2.04, O105 2.05, C124 2.47, C125 2.49, C123 2.49, C122 2.50, C126 2.51, Cl132 2.49, Cl134 2.51", "Cl133": "Co82 2.36, Co93 2.52"}, "bader_charges_e": {"Co82": 1.24, "O105": -1.31, "Hf121": 2.48, "Cl133": -0.7, "sum over the atoms from the gas": -0.14}, "moments_muB": {"cell": 0.0, "Co93": 2.63, "Co94": -2.62, "Co96": -2.61, "Co95": 2.61}, "gap_eV": {"r²SCAN+rVV10": 0.88, "HSE06-D3(BJ)": 2.52}, "dipole_e_Å": -0.29, "other_bonds_since_the_reactants": "Co86–O107, Co87–O109, Co93–O119, Co93–Cl133, Co94–O113, Co95–O115, Co96–O117 and O107–Hf121 formed, and Co82–O107, Co86–O105 and Co87–O107 parted"}, {"state": "the products together on the surface", "bonded_neighbours_Å": {"Co82": "O78 1.94, O67 1.95, O66 1.97, Cl133 2.33", "O105": "H106 0.98, Hf121 2.01, Co81 2.05", "Hf121": "O111 1.99, O105 2.01, C122 2.49, C123 2.50, C126 2.50, C125 2.51, C124 2.52, Cl134 2.51, Cl132 2.57", "Cl133": "Co82 2.33"}, "bader_charges_e": {"Co82": 1.24, "O105": -1.29, "Hf121": 2.48, "Cl133": -0.73}, "moments_muB": {"cell": 0.0, "Co94": -2.62, "Co93": 2.62, "Co96": -2.61, "Co95": 2.61}, "gap_eV": {"r²SCAN+rVV10": 0.97, "HSE06-D3(BJ)": 2.61}, "dipole_e_Å": -0.28}], "vibrations_at_its_top": {"method": "r²SCAN+rVV10, harmonic, with imaginary wavenumbers written as negative", "moving_atoms": "C5H7Cl3HfO2", "zero_point_energy_less_the_reactants_eV": 0.03, "wavenumbers_per_cm": [3725, 3280, 3257, 3235, 3228, 3219, 3209, 1473, 1467, 1397, 1393, 1285, 1154, 1141, 1089, 1083, 1038, 1034, 929, 918, 910, 863, 860, 845, 831, 823, 812, 626, 624, 568, 535, 516, 413, 347, 300, 292, 285, 256, 247, 235, 222, 176, 172, 137, 113, 108, 93, 83, 71, 57, 39, 32, 29, -21]}, "positions_Å": {"the saddle": "O66 -0.03 3.68 12.13; O67 -1.59 6.27 12.18; O78 -3.35 3.69 12.25; Co81 -0.02 1.87 12.90; Co82 -1.67 4.44 12.83; Co93 -3.29 1.85 13.20; O105 1.15 2.20 14.52; H106 1.54 1.31 14.70; Hf121 1.41 3.39 16.23; C122 1.96 1.94 18.29; C123 0.97 2.86 18.67; C124 -0.20 2.59 17.92; C125 0.07 1.47 17.09; C126 1.41 1.08 17.31; H127 2.98 1.92 18.64; H128 1.09 3.66 19.38; H129 -1.13 3.14 17.97; H130 -0.62 1.04 16.38; H131 1.92 0.29 16.79; Cl132 3.81 3.22 15.92; Cl133 -1.85 3.29 14.85; Cl134 1.34 5.61 17.38", "the products together on the surface": "O66 -0.05 3.71 12.21; O67 -1.63 6.39 12.25; O78 -3.31 3.63 12.26; Co81 -0.03 1.87 12.84; Co82 -1.71 4.54 12.87; Co85 3.22 1.85 12.77; Co96 -1.74 -0.96 13.23; O105 0.51 2.27 14.78; H106 -0.21 2.85 15.09; Hf121 1.40 0.78 15.79; C122 2.74 0.78 17.89; C123 2.08 2.03 17.84; C124 0.70 1.80 17.98; C125 0.50 0.41 18.11; C126 1.77 -0.22 18.05; H127 3.81 0.62 17.78; H128 2.55 2.99 17.68; H129 -0.08 2.55 17.95; H130 -0.45 -0.09 18.21; H131 1.94 -1.29 18.10; Cl132 3.58 1.93 15.07; Cl133 -1.94 4.10 15.14; Cl134 -0.81 -0.38 15.48"}, "notes_on_the_results": {"doubts": ["By the path's start, Co96–O117 formed too. The energies include that.", "Another proposed path, which might be lower, came to nothing in DFT. A fragment took another site first.", "At the saddle none of the step's own bonds is clearly forming or breaking: each is either well beyond a bond's length or little changed by the unstable mode, in which Cl134 moves most. So it's either a very loose saddle or that of another motion on the way, such as a group's turning. Values that rest on it are this path's, and a better path may lie lower."]}}, {"sort": "exchange of its Cl with the face's O–H", "equation": "O–H* + HfCpCl₃ → O–Hf(C₅H₅)Cl₂* + HCl", "reacting_bonds": {"where_the_path's_search_began": "at an OH bonded to two Co, with that group's own hydrogen", "bonds_to_form": ["H108–Cl134", "Hf121–O107"], "bonds_to_break": ["O107–H108"], "bonds_free_to_break_or_stay": ["Hf121–Cl134"]}, "outcome": "One saddle was found on the path. The product has a lower form, which a learned potential found and DFT relaxed, and the way to it wasn't calculated.", "doubts": ["Some of these results are doubtful; see the notes after them."], "values": [{"quantity": "barrier, from the bound molecule to the highest saddle", "eV": {"r²SCAN+rVV10": 0.92, "HSE06-D3(BJ)": 0.99, "optB88-vdW": 0.94, "rev-vdW-DF2": 0.96}, "agreement": "The slab's 4 methods with dispersion span 0.07 eV, or 8% of r²SCAN+rVV10's value."}, {"quantity": "energy of the highest saddle, from the reactants apart", "eV": {"r²SCAN+rVV10": -1.76, "HSE06-D3(BJ)": -1.8, "optB88-vdW": -1.52, "rev-vdW-DF2": -1.24}, "agreement": "The slab's 4 methods with dispersion agree on the sign, and span 0.56 eV, or 32% of r²SCAN+rVV10's value."}, {"quantity": "largest rise to a saddle on the path itself, between the two states that give it in r²SCAN+rVV10", "definition": "The energy of the saddle less that of intermediate 1.", "eV": {"r²SCAN+rVV10": 1.64, "HSE06-D3(BJ)": 1.72, "optB88-vdW": 1.63, "rev-vdW-DF2": 1.66}, "agreement": "The slab's 4 methods with dispersion span 0.09 eV, or 5% of r²SCAN+rVV10's value."}, {"quantity": "reaction energy with all the products on the surface, from the reactants apart", "eV": {"r²SCAN+rVV10": -1.86, "HSE06-D3(BJ)": -1.88, "optB88-vdW": -1.63, "rev-vdW-DF2": -1.36}, "agreement": "The slab's 4 methods with dispersion agree on the sign, and span 0.52 eV, or 28% of r²SCAN+rVV10's value."}, {"quantity": "reaction energy with the by-product in the gas, from the reactants apart", "eV": {"r²SCAN+rVV10": -1.26, "HSE06-D3(BJ)": -1.31, "optB88-vdW": -1.1, "rev-vdW-DF2": -0.9}, "agreement": "The slab's 4 methods with dispersion agree on the sign, and span 0.41 eV, or 33% of r²SCAN+rVV10's value."}, {"quantity": "the same, with the product in its settled form", "eV": {"r²SCAN+rVV10": -1.4, "HSE06-D3(BJ)": -1.45, "optB88-vdW": -1.22, "rev-vdW-DF2": -1.02}, "agreement": "The slab's 4 methods with dispersion agree on the sign, and span 0.43 eV, or 31% of r²SCAN+rVV10's value."}, {"quantity": "desorption energy of the by-product, which includes the surface's relaxation afterwards, with no barrier searched for", "eV": {"r²SCAN+rVV10": 0.6, "HSE06-D3(BJ)": 0.56, "optB88-vdW": 0.53, "rev-vdW-DF2": 0.46}, "agreement": "The slab's 4 methods with dispersion agree on the sign, and span 0.14 eV, or 23% of r²SCAN+rVV10's value."}], "notes": ["Where two minima follow each other on the path, the saddle between them wasn't located. They can differ in conformation or in bonding."], "states": [{"state": "the saddle", "is": "a saddle", "energy_eV": -1.76, "lengths_Å": {"H108–Cl134": 1.31, "Hf121–O107": 1.92, "O107–H108": 2.19, "Hf121–Cl134": 4.24}, "angles_deg": {"O107–H108–Cl134": 141, "Hf121–Cl134–H108": 14, "H108–O107–Hf121": 93, "Cl134–Hf121–O107": 49}, "imaginary_wavenumber_per_cm": 300, "bonded_neighbours_Å": {"O107": "Hf121 1.92, Co82 2.07", "H108": "Cl134 1.31", "Hf121": "O107 1.92, O105 2.04, C125 2.53, C123 2.54, C124 2.54, C122 2.54, C126 2.55, Cl133 2.55, Cl132 2.61", "Cl134": "H108 1.31"}, "bader_charges_e": {"O107": -1.27, "H108": 0.36, "Hf121": 2.45, "Cl134": -0.39}, "moments_muB": {"cell": 0.0, "Co93": 2.62, "Co94": -2.62, "Co95": 2.62, "Co96": -2.61}, "gap_eV": {"r²SCAN+rVV10": 0.96, "HSE06-D3(BJ)": 2.58}, "dipole_e_Å": -0.22, "other_bonds_since_the_reactants": "Co86–Cl132, Co87–O109, Co93–O119, Co93–Cl133, Co94–O113, Co95–O115, Co96–O117 and O105–Hf121 formed, and Co86–O105 parted"}, {"state": "the path's end", "is": "a minimum", "energy_eV": -1.86, "lengths_Å": {"H108–Cl134": 1.34, "Hf121–O107": 1.91, "O107–H108": 2.85, "Hf121–Cl134": 4.2}, "bonded_neighbours_Å": {"O107": "Hf121 1.91, Co82 2.03, Co87 2.22", "H108": "Cl134 1.34", "Hf121": "O107 1.91, O105 2.04, C125 2.53, C124 2.54, C123 2.54, C126 2.55, C122 2.55, Cl133 2.53, Cl132 2.68", "Cl134": "H108 1.34"}, "bader_charges_e": {"O107": -1.26, "H108": 0.38, "Hf121": 2.45, "Cl134": -0.44}, "moments_muB": {"cell": 0.0, "Co93": 2.62, "Co94": -2.62, "Co95": 2.62, "Co96": -2.61}, "gap_eV": {"r²SCAN+rVV10": 0.96, "HSE06-D3(BJ)": 2.58}, "dipole_e_Å": -0.2, "other_bonds_since_the_reactants": "Co86–Cl132, Co87–O109, Co93–O119, Co93–Cl133, Co94–O113, Co95–O115, Co96–O117 and O105–Hf121 formed, and Co86–O105 parted"}, {"state": "the surface after the step", "is": "a minimum", "lengths_Å": {"Hf121–O107": 1.91}, "bonded_neighbours_Å": {"O107": "Hf121 1.91, Co82 2.05, Co87 2.12", "Hf121": "O107 1.91, O105 2.06, C125 2.53, C123 2.53, C124 2.54, C122 2.54, C126 2.54, Cl133 2.57, Cl132 2.59"}, "bader_charges_e": {"O107": -1.26, "Hf121": 2.46}, "moments_muB": {"cell": 0.0, "Co93": 2.62, "Co94": -2.62, "Co95": 2.62, "Co87": -2.6}, "gap_eV": {"r²SCAN+rVV10": 0.95, "HSE06-D3(BJ)": 2.55}, "band_edges_from_the_vacuum_eV": {"r²SCAN+rVV10": {"highest_filled": -3.57, "lowest_empty": -2.61}, "HSE06-D3(BJ)": {"highest_filled": -4.45, "lowest_empty": -1.9}}, "dipole_e_Å": -0.18, "other_bonds_since_the_reactants": "Co86–Cl132, Co87–O109, Co93–O119, Co93–Cl133, Co94–O113, Co95–O115, Co96–O117 and O105–Hf121 formed, and Co86–O105 parted"}, {"state": "the settled product", "bonded_neighbours_Å": {"O107": "Hf121 1.89, Co87 1.97", "Hf121": "O107 1.89, O105 2.09, C125 2.51, C124 2.52, C123 2.53, C126 2.54, C122 2.56, Cl132 2.57, Cl133 2.58"}, "bader_charges_e": {"O107": -1.25, "Hf121": 2.44}, "moments_muB": {"cell": 0.0, "Co93": 2.62, "Co94": -2.62, "Co95": 2.61, "Co96": -2.61}, "gap_eV": {"r²SCAN+rVV10": 0.99, "HSE06-D3(BJ)": 2.6}, "dipole_e_Å": -0.23}], "notes_on_the_results": {"doubts": ["By the path's start, Co95–O115 and Co96–O117 formed too. The energies include that."]}}], "other_sorts_that_were_searched": [{"sort": "exchange of its Cl with the face's O–H, by another path", "equation": "O–H* + HfCpCl₃ → O–Hf(C₅H₅)Cl₂* + HCl", "outcome": "DFT followed it, but its top, its product or its rate was unsound, so its values are left out. As calculated it wasn't clearly faster than those that are given, though it might be."}, {"sort": "exchange of its C₅H₅ with the face's O–H", "equation": "O–H* + HfCpCl₃ → O–HfCl₃* + CpH", "outcome": "The potential ranked it behind those above, so DFT didn't follow it."}], "rates": {"about": "Rates are by transition-state theory, from each named method's energies on r²SCAN+rVV10's structures, with a value for each temperature. The spread is the range of the methods' logarithms. rev-vdW-DF2 and optB88-vdW are close kin, so their agreement shows little. Gases are ideal, with their translation, rigid rotation, symmetry number and spin. Calculated vibrations are r²SCAN+rVV10's harmonic ones, of the whole molecule and of the surface's light atoms that it engages. A small imaginary one counts as real, and any under 50 cm⁻¹ is raised to that. Estimated vibrations come from a rule of ours, which turns a gas's rigid motions into soft vibrations and is fitted to calculated ones, so their prefactors are only typical ones. On 919 calculated states, most of them outside that fit, it misses the free energy's thermal part by 12% on average (about 13-fold in a rate at 280 °C), and by far more with bulky ligands, so it's shifted to match a like calculated state where there is one. Every site is taken to cover 0.2 nm², to match the calculated one, to ignore its neighbours and to trap each molecule that strikes it while it's empty. Desorption follows from that by detailed balance. “At once” marks a constant over kT/h, about 10¹³ s⁻¹, where this theory fails and no spread is given. A reaction's rate is how fast an unreacted site is converted for good, if that were its only reaction. A product can fall back until its by-product leaves, or until a further step uses it up, which is assumed to take a second. Only the time that a site spends unreacted is counted, unless a reaction's note says otherwise, so a rate can exceed that step's. The rate includes the wait for a molecule, so it can't exceed the collisions, and methods that all reach that limit may still differ on the barrier. Tunnelling, other conformers and a weakly bound molecule's free gliding are left out, so the spread isn't the whole error. These are single steps on an ideal face, and not rates of growth.", "celsius": [150, 250, 350, 450], "gas_pressure_Pa": 10, "log10_collisions_with_a_site_per_second": [4.1, 4.1, 4.1, 4.0], "the_whole_molecule": {"vibrations": "calculated", "entropy_of_adsorption_J_per_mol_K_at_250_C_and_1_bar": -203, "desorption": {"log10_prefactor_per_second_at_250_C": 18.5, "arrhenius_activation_energy_eV_at_250_C": {"r²SCAN+rVV10": 2.57, "rev-vdW-DF2": 2.09, "optB88-vdW": 2.35, "HSE06-D3(BJ)": 2.68}, "log10_rate_constant_per_second": {"r²SCAN+rVV10": [-12.1, -6.3, -2.3, 0.5], "rev-vdW-DF2": [-6.4, -1.6, 1.6, 3.9], "optB88-vdW": [-9.6, -4.2, -0.6, 2.0], "HSE06-D3(BJ)": [-13.5, -7.3, -3.2, -0.2], "spread": [7.1, 5.7, 4.8, 4.1]}}, "log10_share_of_sites_taken_if_it_did_not_react": {"r²SCAN+rVV10": [0.0, 0.0, 0.0, 0.0], "rev-vdW-DF2": [0.0, 0.0, 0.0, -0.3], "optB88-vdW": [0.0, 0.0, 0.0, 0.0], "HSE06-D3(BJ)": [0.0, 0.0, 0.0, 0.0], "spread": [0.0, 0.0, 0.0, 0.3]}}, "reactions": [{"equation": "HfCpCl₃ → Hf(C₅H₅)Cl₂* + Cl*", "vibrations": "calculated", "over_its_transition_state_from_the_bound_molecule": {"log10_prefactor_per_second_at_250_C": 12.6, "arrhenius_activation_energy_eV_at_250_C": {"r²SCAN+rVV10": 0.29, "rev-vdW-DF2": 0.3, "optB88-vdW": 0.3, "HSE06-D3(BJ)": 0.24}, "log10_rate_constant_per_second": {"r²SCAN+rVV10": [9.2, 9.8, 10.3, 10.6], "rev-vdW-DF2": [9.0, 9.7, 10.1, 10.5], "optB88-vdW": [9.0, 9.7, 10.1, 10.5], "HSE06-D3(BJ)": [9.7, 10.2, 10.6, 10.9], "spread": [0.7, 0.5, 0.5, 0.4]}}, "log10_reverse_rate_constant_per_second": {"r²SCAN+rVV10": [-0.2, 2.3, 4.0, 5.2], "rev-vdW-DF2": [-0.5, 2.0, 3.7, 5.0], "optB88-vdW": [-0.4, 2.1, 3.8, 5.1], "HSE06-D3(BJ)": [0.3, 2.7, 4.3, 5.5], "spread": [0.8, 0.7, 0.6, 0.5]}, "log10_chance_that_a_colliding_molecule_reacts_before_it_leaves": {"r²SCAN+rVV10": [0.0, 0.0, 0.0, 0.0], "rev-vdW-DF2": [0.0, 0.0, 0.0, 0.0], "optB88-vdW": [0.0, 0.0, 0.0, 0.0], "HSE06-D3(BJ)": [0.0, 0.0, 0.0, 0.0], "spread": [0.0, 0.0, 0.0, 0.0]}, "log10_rate_per_site_per_second_if_it_were_the_only_reaction": {"r²SCAN+rVV10": [4.1, 4.1, 4.0, 4.0], "rev-vdW-DF2": [4.1, 4.1, 4.1, 4.0], "optB88-vdW": [4.1, 4.1, 4.1, 4.0], "HSE06-D3(BJ)": [4.1, 4.1, 4.1, 4.0], "spread": [0.0, 0.0, 0.1, 0.0]}}, {"equation": "O–H* + HfCpCl₃ → O–Hf(C₅H₅)Cl₂* + HCl", "note": "Its path passes through a minimum at -3.40 eV in r²SCAN+rVV10, and its rate includes the wait there, with another state's vibrations standing in for that minimum's.", "vibrations": "calculated and estimated", "over_its_transition_state_from_the_bound_molecule": {"log10_prefactor_per_second_at_250_C": 12.6, "log10_rate_constant_per_second": {"r²SCAN+rVV10": [2.3, 4.3, 5.6, 6.6], "rev-vdW-DF2": [1.8, 3.9, 5.3, 6.3], "optB88-vdW": [2.0, 4.0, 5.4, 6.4], "HSE06-D3(BJ)": [1.4, 3.6, 5.0, 6.1], "spread": [0.9, 0.7, 0.6, 0.5]}}, "log10_rate_per_site_per_second_if_it_were_the_only_reaction": {"r²SCAN+rVV10": [-8.3, -3.8, -0.8, 1.2], "rev-vdW-DF2": [-6.9, -3.0, -0.5, 1.3], "optB88-vdW": [-7.2, -3.1, -0.4, 1.5], "HSE06-D3(BJ)": [-9.0, -4.4, -1.4, 0.7], "spread": [2.1, 1.4, 1.0, 0.8]}}]}, "notes_on_the_results": {"doubts": ["The face has rearranged under the bound molecule, in that 2 of its Co–O bonds parted. The binding includes that, and no barrier to it was searched for."]}, "run_times": ["placing of the adsorbate's starts, by geometry alone: 4 s on 4 vCPUs (Intel Xeon).", "relaxations with a learned potential, and not DFT, 2 runs (134 atoms): 2 to 45 s each on one shared H100.", "anneals by molecular dynamics, and relaxations with a learned potential, and not DFT, 4 runs (132 to 134 atoms): 19 to 55 s each on one shared H100.", "search for poses with the learned potential PET-MAD-S 1.6.0 and D3 (134 atoms): 1,625 s on 16 vCPUs (AMD EPYC).", "search for poses with the learned potential PET-OMat-S 1.0.0 and D3 (134 atoms): 658 s on 16 vCPUs (Intel Xeon).", "r²SCAN+rVV10 relaxation in our DFT code, with the learned potential PET-MAD choosing the steps (120 atoms): 413 s on 16 vCPUs (AMD EPYC).", "r²SCAN+rVV10 single point in our DFT code, with a search for lower electronic states, 23 runs (120 to 134 atoms): 245 to 2,393 s each on 16 vCPUs (AMD EPYC, Intel Xeon).", "r²SCAN+rVV10 relaxation of a molecule in our DFT code, with the learned potential PET-MAD choosing the steps, 3 runs (2 to 14 atoms): 18 to 64 s each on 8 vCPUs (AMD EPYC, Intel Xeon).", "r²SCAN+rVV10 single point of a molecule in our DFT code, with a search for lower electronic states, 3 runs (2 to 14 atoms): 17 to 63 s each on 8 vCPUs (AMD EPYC, Intel Xeon).", "r²SCAN+rVV10 relaxation in our DFT code, with the learned potential PET-MAD, given Zn for Co, choosing the steps, 13 runs (120 to 134 atoms): 516 to 2,708 s each on 16 vCPUs (AMD EPYC, Intel Xeon).", "r²SCAN+rVV10 relaxation in our DFT code, with the learned potential PET-MAD, given Zn for Co, choosing the steps, 3 runs (120 to 134 atoms): 49 to 82 s each on one H100.", "search for the step's paths with the learned potential PET-MAD and D3(BJ), 3 runs (134 atoms): 2,889 to 4,556 s each on 32 vCPUs (Intel Xeon).", "first guesses at the step's saddles with the learned potential PET-MAD and D3(BJ), 3 runs (134 atoms): 326 to 396 s each on 16 vCPUs (AMD EPYC, Intel Xeon).", "searches for saddles and their ends with a learned potential, and not DFT, 9 runs (134 atoms): 38 to 529 s each on one shared H100.", "turning groups about their bonds, with no energies, 3 runs: 2 s each on 4 vCPUs (AMD EPYC).", "checks of the proposed structures with the learned potential PET-MAD and D3(BJ), 3 runs (134 atoms): 336 to 356 s each on 8 vCPUs (Intel Xeon).", "r²SCAN+rVV10 search for saddles and their ends in our DFT code, with the learned potential PET-MAD, given Zn for Co, choosing the steps, 9 runs (134 atoms): 4,090 to 54,594 s each on 16 vCPUs (AMD EPYC, Intel Xeon).", "r²SCAN+rVV10 search for saddles and their ends in our DFT code, with the learned potential PET-MAD, given Zn for Co, choosing the steps (134 atoms): 282 s on one H100.", "rev-vdW-DF2 single point in our DFT code, with a search for lower electronic states, 5 runs (120 to 134 atoms): 153 to 802 s each on 16 vCPUs (AMD EPYC, Intel Xeon).", "optB88-vdW single point in our DFT code, with a search for lower electronic states, 5 runs (120 to 134 atoms): 177 to 718 s each on 16 vCPUs (AMD EPYC, Intel Xeon).", "HSE06-D3(BJ) single point in our DFT code, with a search for lower electronic states, 4 runs (132 to 134 atoms): 2,612 to 4,216 s each on 16 vCPUs (Intel Xeon).", "rev-vdW-DF2 single point of a molecule in our DFT code, with a search for lower electronic states, 3 runs (2 to 14 atoms): 15 to 131 s each on 8 vCPUs (AMD EPYC, Intel Xeon).", "optB88-vdW single point of a molecule in our DFT code, with a search for lower electronic states, 3 runs (2 to 14 atoms): 14 to 129 s each on 8 vCPUs (AMD EPYC, Intel Xeon).", "HSE06-D3(BJ) single point of a molecule in our DFT code, with a search for lower electronic states (14 atoms): 14 s on one H100.", "HSE06-D3(BJ) single point in our DFT code, with a search for lower electronic states (120 atoms): 44 s on one H100.", "rev-vdW-DF2 single points on 3 structures in our DFT code, with a search for lower electronic states (134 atoms): 630 s on 16 vCPUs (AMD EPYC).", "optB88-vdW single points on 3 structures in our DFT code, with a search for lower electronic states (134 atoms): 1,420 s on 16 vCPUs (AMD EPYC).", "HSE06-D3(BJ) single points on 3 structures in our DFT code, with a search for lower electronic states (134 atoms): 6,531 s on 16 vCPUs (AMD EPYC).", "HSE06-D3(BJ) single point of a molecule in our DFT code, with a search for lower electronic states, 2 runs (2 atoms): 14 to 21 s each on 8 vCPUs (AMD EPYC, Intel Xeon).", "rev-vdW-DF2 single points on 5 structures in our DFT code, with a search for lower electronic states (134 atoms): 3,931 s on 16 vCPUs (Intel Xeon).", "optB88-vdW single points on 5 structures in our DFT code, with a search for lower electronic states (134 atoms): 3,958 s on 16 vCPUs (Intel Xeon).", "HSE06-D3(BJ) single points on 5 structures in our DFT code, with a search for lower electronic states (134 atoms): 34,605 s on 16 vCPUs (Intel Xeon).", "r²SCAN+rVV10 search for saddles and their ends in our DFT code, with the learned potential PET-MAD, given Zn for Co, choosing the steps (134 atoms): 9,735 s on 32 vCPUs (AMD EPYC).", "rev-vdW-DF2 single points on 4 structures in our DFT code, with a search for lower electronic states (134 atoms): 1,459 s on 16 vCPUs (Intel Xeon).", "optB88-vdW single points on 4 structures in our DFT code, with a search for lower electronic states (134 atoms): 2,287 s on 16 vCPUs (Intel Xeon).", "HSE06-D3(BJ) single points on 4 structures in our DFT code, with a search for lower electronic states (134 atoms): 12,594 s on 16 vCPUs (Intel Xeon).", "r²SCAN+rVV10 force constants by finite differences in our DFT code, 18 runs (120 to 134 atoms): 1,009 to 6,671 s each on 16 vCPUs (AMD EPYC, Intel Xeon).", "r²SCAN+rVV10 force constants by finite differences in our DFT code (14 atoms): 839 s on 8 vCPUs (Intel Xeon)."]}